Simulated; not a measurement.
{"formula": "PtS2", "space_group": "P-3m1", "property": "the optical frequencies, with the atoms that move in each", "method": {"name": "lattice dynamics at Γ, starting from the crystal as relaxed in revPBE", "program": "our DFT code", "run_in": "revPBE", "as_run": ["Our DFT code calculated the vibrations at Γ by perturbation theory in revPBE, for the relaxed crystal."], "in_general": "The harmonic frequencies at the zone centre of the primitive cell are calculated in the ground state's own method and magnetic order, for a metal or an insulator. They leave out the longitudinal shift, anharmonicity and the rest of the zone, so they can't show that a crystal is stable. Against 15 or more crystals' measurements, r²SCAN's and HSE06's highest frequency was typically 2 or 3% off, more if soft. Our DFT code gives the force constants, or VASP the forces on displaced atoms, from which our own scripts take them. The scripts impose the crystal's symmetry and the acoustic sum rule, and find the modes."}, "notes": ["Our DFT code calculated the vibrations at Γ by perturbation theory in revPBE, for the relaxed crystal."], "caution": "Some of these results are doubtful; see the notes after them.", "structure": {"cell": {"a": 3.594, "c": 8.19}, "sites": [["Pt", "1a", 0, 0, 0], ["S", "2d", "1/3", "2/3", 0.1501]], "relaxed_in": "revPBE", "starting_structure": "a measured one from the Crystallography Open Database"}, "values": {"lowest_optical_vibration_at_Γ_in_cm⁻¹": 283, "highest_vibration_at_Γ_without_the_longitudinal_shift_in_cm⁻¹": 320}, "notes_on_the_results": {"notes": ["Optical vibrations at Γ in cm⁻¹, each with the element that has the largest share of its kinetic energy: 283 (×2, 100% S), 300 (×2, 75% S), 314 (75% S), 320 (100% S). In a polar crystal these are the transverse frequencies.", "Each element's frequency in cm⁻¹, if one of its atoms moved in every primitive cell, all in step, with the other atoms held, as a root mean square over sites and directions: Pt 152 and S 281. That leaves out the forces between an atom and its own copies, the nearest 3.6 Å away, so an atom that moved alone could be far faster. The root mean square of all the frequencies at Γ, with the three acoustic ones as zero, is 245 cm⁻¹."], "on_the_method": {"caveats": ["Its layers, chains or molecules are all but unbound in this functional, so its volume probably depends on where the relaxation stopped."]}}, "run_times": {"this_calculation": ["Our DFT code, revPBE DFPT Γ-point phonons with their ground state (3 atoms, 243 k-points): 11 s on 4 vCPUs (Intel Xeon)."]}}